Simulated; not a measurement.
{"material": "Mo₀.₅W₀.₅S₂ on MoTeSe", "family": "stacked monolayers of transition-metal dichalcogenides", "design": {"first": "MoTeSe", "second": "Mo0.5W0.5S2"}, "what": "The band offsets of one monolayer on another. The barrier for an electron is the second sheet's conduction edge less the first's, and for a hole the first's valence edge less the second's. Where a sheet's two faces are of different elements, the one named last faces the other sheet. A polar sheet's free structure may be given either way up. No sheet's stability was tested. Structures are Cartesian, in Å.", "method": "Each free sheet is relaxed in r²SCAN+rVV10 within its structure type, after a rough relaxation in PBEsol. Its band edges against the vacuum are HSE06's, with r²SCAN's shift by spin–orbit coupling. A slightly strained common cell, relaxed in r²SCAN+rVV10, adds the dipole that joining makes. It stands for a twisted or incommensurate stack, on which the spacing and binding depend. The sheets' mixing of states and screening of each other are left out, as are excitons, and an alloy is one ordered cell. All is in VASP, without spin polarisation.", "check_against_measurements": {"summary": "Five measured barriers for electrons, all between dichalcogenides of Mo, W or Pt, were missed by 0.07 eV on average, and the difference between two that share a sheet by 0.13 eV, against 0.29 for predicting no change. Three are differences of excitons' energies that neglect their binding, so are probably too small (Baranowski 2017, Catanzaro 2023, Zhao 2024), one is converted from a valence offset (Li 2021, with Goryca 2019's gaps), and the only one from tunnelling spectra was missed by 0.26 eV (Zhang 2025). No polar sheet, no sheet of Zr, Hf or Pd, and no gap or binding energy was checked.", "properties": {"barrier for electrons": {"bar": "missed, with only five measured junctions and four independent changes, where it asks for six of each (their error in a change was 0.13 eV, against 0.29 for predicting none)", "least_change_taken_as_resolved": "0.3 eV"}}, "failed": {"barrier for holes": "an error in a change of 1.12 eV, against a bar of 0.35 and 1.07 for predicting no change, mostly through three doubtful measurements among nine"}}, "caution": "Some of these results are doubtful; see the notes after them.", "first": {"name": "MoTeSe", "formula": "MoTeSe", "structure_type": "trigonal prisms, like MoS₂", "edges_against_the_facing_vacuum_eV": {"r2SCAN": {"valence": -5.721, "conduction": -4.343}, "HSE06": {"valence": -5.924, "conduction": -4.208}, "HSE06_with_spin_orbit_shift": {"valence": -5.808, "conduction": -4.215}}, "edges_in_this_cell's_zone": ["K", "K"], "gap_eV": 1.592, "least_direct_gap_eV": 1.592, "vacuum_rise_from_far_to_facing_side_eV": 0.82, "before_relaxing": {"symbols": ["Se", "Mo", "Te"], "cell": [[3.3536, 0.0, 0.0], [-1.6768, 2.904303, 0.0], [0.0, 0.0, 17.613473]], "positions": [[-0.0, 1.936202, 7.0], [0.0, 0.0, 8.674731], [-0.0, 1.936202, 10.613473]]}, "relaxed": {"symbols": ["Se", "Mo", "Te"], "cell": [[3.423682, 0.0, 0.0], [-1.711841, 2.964995, 0.0], [0.0, 0.0, 17.458476]], "positions": [[-0.0, 1.976664, 7.0], [-0.0, 0.0, 8.606471], [-0.0, 1.976664, 10.458476]]}}, "second": {"name": "Mo0.5W0.5S2", "formula": "MoWS4", "structure_type": "trigonal prisms, with the metals ordered in a 2×2 cell", "edges_against_the_facing_vacuum_eV": {"r2SCAN": {"valence": -6.015, "conduction": -4.175}, "HSE06": {"valence": -6.237, "conduction": -4.026}, "HSE06_with_spin_orbit_shift": {"valence": -6.098, "conduction": -4.047}}, "edges_in_this_cell's_zone": ["K", "K"], "gap_eV": 2.051, "least_direct_gap_eV": 2.051, "vacuum_rise_from_far_to_facing_side_eV": 0.0, "before_relaxing": {"symbols": ["S", "Mo", "S", "S", "Mo", "S", "S", "W", "S", "S", "W", "S"], "cell": [[6.3142, 0.0, 0.0], [-3.1571, 5.468258, 0.0], [0.0, 0.0, 17.153204]], "positions": [[-0.0, 1.822753, 7.0], [0.0, 0.0, 8.576602], [-0.0, 1.822753, 10.153204], [-1.57855, 4.556881, 7.0], [-1.57855, 2.734129, 8.576602], [-1.57855, 4.556881, 10.153204], [3.1571, 1.822753, 7.0], [3.1571, 0.0, 8.576602], [3.1571, 1.822753, 10.153204], [1.57855, 4.556881, 7.0], [1.57855, 2.734129, 8.576602], [1.57855, 4.556881, 10.153204]]}, "relaxed": {"symbols": ["S", "Mo", "S", "S", "Mo", "S", "S", "W", "S", "S", "W", "S"], "cell": [[6.349885, 0.000298, 0.0], [-3.174685, 5.498715, 0.0], [0.0, 0.0, 17.119215]], "positions": [[0.002468, 1.83433, 7.0], [0.004849, 0.0028, 8.559608], [0.002468, 1.83433, 10.119215], [-1.584874, 4.583688, 7.0], [-1.582493, 2.752157, 8.559608], [-1.584874, 4.583688, 10.119215], [3.172849, 1.831845, 7.001734], [-0.004997, 5.49583, 8.559608], [3.172849, 1.831845, 10.117481], [1.585507, 4.581203, 7.001734], [1.582345, 2.746472, 8.559608], [1.585507, 4.581203, 10.117481]]}}, "alignment": "type I, with both carriers lowest in MoTeSe", "barriers_from_first_into_second_eV": {"electron": 0.16, "hole": 0.298}, "stack": {"principal_strains": [[0.0145, 0.0145], [-0.0139, -0.0139]], "spacing_A": 3.44, "rigid_binding_meV_per_A2": 17.6, "rise_of_second_sheet_by_the_dipole_eV": -0.008, "before_relaxing": {"symbols": ["Se", "Mo", "Te", "Se", "Mo", "Te", "Se", "Mo", "Te", "Se", "Mo", "Te", "Se", "Mo", "Te", "Se", "Mo", "Te", "Se", "Mo", "Te", "Se", "Mo", "Te", "Se", "Mo", "Te", "Se", "Mo", "Te", "Se", "Mo", "Te", "Se", "Mo", "Te", "Se", "Mo", "Te", "S", "Mo", "S", "S", "Mo", "S", "S", "W", "S", "S", "W", "S", "S", "Mo", "S", "S", "Mo", "S", "S", "W", "S", "S", "W", "S", "S", "Mo", "S", "S", "Mo", "S", "S", "W", "S", "S", "W", "S", "S", "Mo", "S", "S", "Mo", "S", "S", "W", "S", "S", "W", "S"], "cell": [[12.523276, 0.0, 0.0], [-6.261114, 10.845174, 0.0], [0.0, 0.0, 23.916691]], "positions": [[-1.444577, 8.620522, 10.458476], [-2.889503, 10.01093, 8.852005], [-1.444577, 8.620522, 7.0], [1.927035, 7.786278, 10.458476], [0.482108, 9.176685, 8.852005], [1.927035, 7.786278, 7.0], [5.298646, 6.952034, 10.458476], [3.853719, 8.342441, 8.852005], [5.298646, 6.952034, 7.0], [8.670257, 6.11779, 10.458476], [7.22533, 7.508197, 8.852005], [8.670257, 6.11779, 7.0], [-0.481409, 5.283546, 10.458476], [-1.926336, 6.673953, 8.852005], [-0.481409, 5.283546, 7.0], [2.890202, 4.449302, 10.458476], [1.445276, 5.839709, 8.852005], [2.890202, 4.449302, 7.0], [6.261813, 3.615057, 10.458476], [4.816887, 5.005465, 8.852005], [6.261813, 3.615057, 7.0], [9.633424, 2.780813, 10.458476], [8.188498, 4.171221, 8.852005], [9.633424, 2.780813, 7.0], [0.481759, 1.946569, 10.458476], [-0.963168, 3.336977, 8.852005], [0.481759, 1.946569, 7.0], [3.85337, 1.112325, 10.458476], [2.408443, 2.502732, 8.852005], [3.85337, 1.112325, 7.0], [7.224981, 0.278081, 10.458476], [5.780054, 1.668488, 8.852005], [7.224981, 0.278081, 7.0], [4.335478, 10.28901, 10.458476], [9.151665, 0.834244, 8.852005], [4.335478, 10.28901, 7.0], [-4.816188, 9.454766, 10.458476], [0.0, 0.0, 8.852005], [-4.816188, 9.454766, 7.0], [3.438645, 3.783702, 16.916691], [3.436299, 5.589826, 15.357083], [3.438645, 3.783702, 13.797476], [5.003923, 1.072408, 16.916691], [5.001578, 2.878533, 15.357083], [5.003923, 1.072408, 13.797476], [0.312324, 3.786299, 16.914957], [3.446001, 0.172992, 15.357083], [0.312324, 3.786299, 13.79921], [1.877602, 1.075005, 16.914957], [1.880722, 2.884286, 15.357083], [1.877602, 1.075005, 13.79921], [0.308087, 9.206289, 16.916691], [0.305742, 11.012413, 15.357083], [0.308087, 9.206289, 13.797476], [1.873366, 6.494995, 16.916691], [1.87102, 8.30112, 15.357083], [1.873366, 6.494995, 13.797476], [-2.818234, 9.208886, 16.914957], [0.315443, 5.595579, 15.357083], [-2.818234, 9.208886, 13.79921], [-1.252955, 6.497592, 16.914957], [-1.249835, 8.306872, 15.357083], [-1.252955, 6.497592, 13.79921], [9.700283, 3.783702, 16.916691], [9.697938, 5.589826, 15.357083], [9.700283, 3.783702, 13.797476], [11.265561, 1.072408, 16.916691], [11.263216, 2.878533, 15.357083], [11.265561, 1.072408, 13.797476], [6.573962, 3.786299, 16.914957], [9.707639, 0.172992, 15.357083], [6.573962, 3.786299, 13.79921], [8.13924, 1.075005, 16.914957], [8.142361, 2.884286, 15.357083], [8.13924, 1.075005, 13.79921], [6.569726, 9.206289, 16.916691], [6.56738, 11.012413, 15.357083], [6.569726, 9.206289, 13.797476], [8.135004, 6.494995, 16.916691], [8.132659, 8.30112, 15.357083], [8.135004, 6.494995, 13.797476], [3.443405, 9.208886, 16.914957], [6.577082, 5.595579, 15.357083], [3.443405, 9.208886, 13.79921], [5.008683, 6.497592, 16.914957], [5.011804, 8.306872, 15.357083], [5.008683, 6.497592, 13.79921]]}, "relaxed": {"symbols": ["Se", "Mo", "Te", "Se", "Mo", "Te", "Se", "Mo", "Te", "Se", "Mo", "Te", "Se", "Mo", "Te", "Se", "Mo", "Te", "Se", "Mo", "Te", "Se", "Mo", "Te", "Se", "Mo", "Te", "Se", "Mo", "Te", "Se", "Mo", "Te", "Se", "Mo", "Te", "Se", "Mo", "Te", "S", "Mo", "S", "S", "Mo", "S", "S", "W", "S", "S", "W", "S", "S", "Mo", "S", "S", "Mo", "S", "S", "W", "S", "S", "W", "S", "S", "Mo", "S", "S", "Mo", "S", "S", "W", "S", "S", "W", "S", "S", "Mo", "S", "S", "Mo", "S", "S", "W", "S", "S", "W", "S"], "cell": [[12.523276, 0.0, 0.0], [-6.261114, 10.845174, 0.0], [0.0, 0.0, 24.01752]], "positions": [[-1.442754, 8.619678, 10.428986], [-2.888808, 10.010528, 8.834161], [-1.444523, 8.620474, 7.000584], [1.926474, 7.790347, 10.427701], [0.481622, 9.17671, 8.833263], [1.9271, 7.786404, 7.00052], [5.301422, 6.955905, 10.42064], [3.853474, 8.344045, 8.833778], [5.298837, 6.952109, 7.000431], [8.674692, 6.115043, 10.420833], [7.22701, 7.508763, 8.833282], [8.670404, 6.117701, 7.000051], [-0.480293, 5.283463, 10.427877], [-1.92459, 6.673773, 8.833554], [-0.48131, 5.283579, 7.00082], [2.886748, 4.453863, 10.423358], [1.444897, 5.841441, 8.833789], [2.890255, 4.449505, 7.000388], [6.258788, 3.61313, 10.418263], [4.816032, 5.006404, 8.833028], [6.261753, 3.615182, 7.0], [9.632303, 2.775685, 10.425708], [8.18892, 4.170072, 8.833182], [9.633403, 2.780793, 7.000928], [0.481177, 1.946808, 10.428512], [-0.962922, 3.336693, 8.835302], [0.481781, 1.946554, 7.001051], [3.850696, 1.112475, 10.42702], [2.407573, 2.503086, 8.834825], [3.853233, 1.112578, 7.000862], [7.221856, 0.27517, 10.426621], [5.778747, 1.667061, 8.833238], [7.224907, 0.278203, 7.000288], [4.336633, 10.289796, 10.42773], [9.150878, 0.833294, 8.834322], [4.33571, 10.289255, 7.000754], [-4.812032, 9.455646, 10.426086], [0.000445, 0.000336, 8.835372], [-4.816245, 9.45491, 7.000571], [3.439553, 3.783763, 17.017135], [3.435271, 5.587947, 15.442728], [3.442928, 3.780739, 13.868277], [5.005538, 1.072552, 17.015924], [5.003471, 2.878142, 15.443557], [5.01013, 1.073516, 13.864005], [0.310924, 3.785714, 17.013785], [3.446689, 0.172924, 15.438718], [0.311742, 3.785394, 13.862688], [1.875941, 1.072795, 17.011867], [1.879974, 2.883579, 15.439818], [1.878059, 1.073362, 13.863685], [0.309531, 9.206935, 17.015013], [6.568821, 0.16705, 15.439765], [0.309569, 9.206194, 13.859398], [1.873768, 6.495764, 17.015537], [1.871074, 8.300444, 15.439428], [1.873794, 6.493082, 13.862401], [-2.819304, 9.209146, 17.01401], [0.314375, 5.594752, 15.438613], [-2.820261, 9.208889, 13.862813], [-1.254393, 6.49616, 17.01214], [-1.250742, 8.308174, 15.439112], [-1.256249, 6.499556, 13.863915], [9.702501, 3.784793, 17.016691], [-2.825595, 5.591644, 15.441598], [9.700933, 3.788946, 13.866655], [11.266951, 1.073299, 17.014846], [-1.259281, 2.879383, 15.439192], [11.265999, 1.074345, 13.860636], [6.573145, 3.785429, 17.017086], [9.708248, 0.172001, 15.438552], [6.575587, 3.787093, 13.875162], [8.13843, 1.072401, 17.012837], [8.143478, 2.885032, 15.442837], [8.140506, 1.07638, 13.866162], [6.570679, 9.207894, 17.016229], [0.305001, 0.167517, 15.438455], [6.566982, 9.204837, 13.864969], [8.136574, 6.496767, 17.01752], [-4.391146, 8.303214, 15.44168], [8.132214, 6.499135, 13.870452], [3.441607, 9.208379, 17.014175], [6.576865, 5.59559, 15.444838], [3.440639, 9.204755, 13.863534], [5.006388, 6.495716, 17.015101], [5.009928, 8.306506, 15.4417], [5.00484, 6.492733, 13.874479]]}}, "notes_on_the_results": {"warnings": ["One barrier is too near zero for this method to settle the type of alignment."]}, "run_times": ["r²SCAN+rVV10 relaxation of a free sheet in VASP, on 9×9 k-points (3 atoms): 276 s on 16 vCPUs (Intel Xeon).", "r²SCAN and HSE06 bands of a free sheet in VASP, on 18×18 k-points (3 atoms): 312 s on 16 vCPUs (Intel Xeon).", "r²SCAN bands of a free sheet with spin–orbit coupling in VASP, on 36×36 k-points (3 atoms): 416 s on 16 vCPUs (Intel Xeon).", "r²SCAN+rVV10 relaxation of a free sheet in VASP, on 5×5 k-points (12 atoms): 887 s on 16 vCPUs (AMD EPYC).", "r²SCAN and HSE06 bands of a free sheet in VASP, on 6×6 k-points (12 atoms): 373 s on 60 vCPUs (Intel Xeon).", "r²SCAN bands of a free sheet with spin–orbit coupling in VASP, on 6×6 k-points (12 atoms): 262 s on 60 vCPUs (Intel Xeon).", "r²SCAN+rVV10 search for the stack's spacing in VASP, on 2×2 k-points (87 atoms): 3,090 s on 60 vCPUs (AMD EPYC).", "r²SCAN+rVV10 relaxation of the stack in VASP, on 2×2 k-points (87 atoms): 2,491 s on 60 vCPUs (AMD EPYC).", "r²SCAN+rVV10 energy and dipole of the stack in VASP, on 2×2 k-points (87 atoms): 4,242 s on 60 vCPUs (AMD EPYC).", "r²SCAN+rVV10 energy and dipole of the stack's lower sheet in VASP, on 2×2 k-points (39 atoms): 530 s on 60 vCPUs (AMD EPYC).", "r²SCAN+rVV10 energy and dipole of the stack's upper sheet in VASP, on 2×2 k-points (48 atoms): 1,241 s on 60 vCPUs (AMD EPYC)."]}